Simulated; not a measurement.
{"subject": "Diffusion of one Pt adatom on Ru(0001) under 3% of biaxial compression", "series": ["Adatoms on Ru(0001) under 3% of biaxial compression, in which the adatom changes", "Pt adatoms on Ru(0001), under strain, in which the biaxial strain changes"], "substrate": "The cell has Ru₆₄ and one adatom, in 10.46 × 10.46 Å at 60°, and is 21.9 Å high. It was cut from the hcp crystal (a = 2.697 Å in r²SCAN+rVV10, and r²SCAN+rVV10's c/a of 1.577), with close-packed rows along x, and its lowest 32 atoms are held. The clean slab was relaxed in each semilocal method, also from one random shake, which found nothing lower by over 0.02 eV. No other reconstruction was tried, whatever the real face does.", "method": {"r²SCAN+rVV10": "Plane-wave PAW in the DFT code, with a cutoff of 570 eV (the middle of a smooth one), 3 × 3 k-points centred on Γ, Gaussian smearing of 0.15 eV extrapolated to zero, and a dipole correction. Sites and saddles were run without spin, unless a test of each found a lower magnetic state. Each site and saddle is converged to 0.03 eV/Å on DFT's own forces, and each saddle's DFT curvature along its path is negative or nearly zero, unless a doubt says otherwise. Forces had an SCF tolerance of 1e-6 eV an atom, which is looser than the default. Each energy had the default, and the program's search for lower electronic states.", "PBEsol": "Converged in the same way at its own lattice constant (-0.2%), with a cutoff of 420 eV. Its points began at r²SCAN+rVV10's, and it had no search of its own for other sites or paths.", "RPBE": "Converged in the same way at its own lattice constant (+1.4%), with a cutoff of 420 eV. Its points began at r²SCAN+rVV10's, and it had no search of its own for other sites or paths.", "search": "The learned potential PET-MAD-S v1.6.0 and then PET-OMAD-S v1.0.0, corrected to this case's 13 r²SCAN+rVV10 points, proposed the structures. From 6 unlike places it found 2 sites and traced 2 paths between sites, and 4 exchanges with one surface atom, of which DFT followed the lowest if it came within about 0.6 eV of the hops. Every energy here is DFT's, but which sites a saddle joins, and the stability of each point in other directions, rest on that corrected potential. An exchange that DFT didn't follow can still end far below the adatom's lowest site.", "left_out": "The energies have no zero-point or thermal part, and no spin–orbit coupling. The cell is neutral, and the surface has no defects but those named."}, "known_errors": ["No measurement on a strained, capped, alloyed or partly covered metal was compared. Against 87 measured barriers on flat faces, mostly of metals, r²SCAN+rVV10's median error is 26% (0.08 eV), more often too high than too low, which misses our mark of 20%. Between cases that share an adatom or a substrate and differ by over 0.1 eV, it has the right order in 169 of 186 pairs, with a mean error of 47% of the mean difference. The measurements have errors too, and those of different laboratories sometimes differ severalfold. On the 67 that all three have, the median errors are 25% in r²SCAN+rVV10, 26% in PBEsol and 19% in RPBE.", "Against 26 measured adsorption energies of metal atoms, nearly all on metals, r²SCAN+rVV10's median error is 26% (0.53 eV; always guessing the measured median gives 15%), and it binds too strongly in 21. That misses our mark of 10%.", "A harder search from other starts, begun on another potential, was made for 24 random cases of this sort. It changed none of 31 barriers by over 0.03 eV, and 2 more had a value in only one of the searches. Rearranged structures are only met by chance, and it met one over 0.1 eV below the usual search's lowest in 1 of those cases. In one its lowest site was 1.6 eV (20%) higher.", "In 15 random cases on flat metals, two more layers with a finer k-mesh and more vacuum changed barriers by a mean of 0.01 eV (2% of their mean size) and at most 0.03 eV, and adsorption energies by a mean of 0.04 eV (1% or less of their mean size) and at most 0.14 eV. In 1 case the larger cell gave no barrier. In one more the two cells' lowest sites were unlike structures, 2.8 eV apart.", "In 11 random cases on flat metals, a wider cell changed barriers by a mean of 0.01 eV (3% of their mean size) and at most 0.07 eV, and adsorption energies by a mean of 0.04 eV (1% of their mean size) and at most 0.11 eV. In one more the two cells' lowest sites were unlike structures, 1.1 eV apart."], "meanings": "An adsorption energy is from the clean slab and the free atom, and is negative where the atom binds. A barrier for hopping is the highest saddle on the lowest route that was found from the adatom's lowest site to a copy of it, less that site's energy. A structure counts as rearranged, and not as a site, if an atom of the slab has left its place, or if the adatom lies over 2 Å below where it would touch the slab from above (by covalent radii).", "energies_eV": {"barrier for hopping, in the easiest direction": {"r²SCAN+rVV10": 0.216, "PBEsol": 0.21, "RPBE": 0.186}, "adsorption energy": {"r²SCAN+rVV10": -5.444, "PBEsol": -5.689, "RPBE": -4.531}}, "agreement_between_methods": ["The barrier for hopping spans 0.030 eV among these 3 methods, or 15% of their mean size.", "The adsorption energy spans 1.158 eV among these 3 methods, or 22% of their mean size.", "They agree on the sign of each energy that more than one of them gives."], "rates_per_second": {"about": "At 25, 100, 250 and 400 °C, for crossing one copy of that saddle from the site that its barrier counts from, by transition-state theory with no tunnelling or recrossing. Every method takes r²SCAN+rVV10's prefactors, which treat the adatom alone, on a held slab, as a quantum harmonic oscillator. The prefactors haven't been checked against measurements, and an error of 0.1 eV in a barrier changes a rate 49-fold at 25 °C and 5.6-fold at 400 °C.", "hopping, in the easiest direction": {"prefactor": "1.6e12, 1.6e12, 1.6e12, 1.6e12 (from vibrations of 1.9, 1.9 and 4.5 THz at the site, and 2.2 and 4.6 THz across the saddle)", "r²SCAN+rVV10": "3.5e8, 1.9e9, 1.3e10, 3.8e10", "PBEsol": "4.4e8, 2.3e9, 1.5e10, 4.2e10", "RPBE": "1.1e9, 4.8e9, 2.5e10, 6.3e10", "fastest_over_slowest": "3.2, 2.5, 1.9, 1.7"}}, "routes_in_r²SCAN+rVV10": {"barrier for hopping, in the easiest direction": "Routes of this height span the whole plane. On the corrected potential one of them has 2 moves, of 1.5 and 1.5 Å, and advances by (-2.6, 0.0) Å."}, "sites_and_saddles_in_r²SCAN+rVV10": {"lowest site": {"place": "an hcp hollow (above an atom of the second layer)", "nearest_neighbours_A": "3 Ru at 2.54", "height_over_the_clean_slab's_outermost_atom_A": 2.03, "most_displaced_atom_of_the_slab": "Ru, by 0.06 Å", "adatom's_Bader_charge_e": -0.37, "adatom's_Hirshfeld_moment_muB": 0.0, "change_in_the_work_function_eV": -0.34, "atoms_around_the_adatom_A": "Pt 0.00 0.00 0.00; Ru 0.00 1.56 -2.00; Ru -1.35 -0.78 -2.00; Ru 1.35 -0.78 -2.00; Ru -2.63 1.52 -2.03; Ru 2.63 1.52 -2.03; Ru 0.00 -3.04 -2.03; Ru 0.00 0.00 -4.14"}, "saddle of the hop": {"energy_over_the_lowest_site_eV": 0.216, "place": "a bridge", "nearest_neighbours_A": "2 Ru at 2.48, 1 Ru at 2.95", "height_over_the_clean_slab's_outermost_atom_A": 2.07, "most_displaced_atom_of_the_slab": "Ru, by 0.05 Å", "adatom's_Bader_charge_e": -0.37, "adatom's_Hirshfeld_moment_muB": 0.0, "change_in_the_work_function_eV": -0.32, "adatom's_rough_share_of_the_motion_along_the_path": 0.96, "atoms_around_the_adatom_A": "Pt 0.00 0.00 0.00; Ru -0.75 1.14 -2.07; Ru 0.61 -1.22 -2.07; Ru 1.86 1.07 -2.02; Ru -2.02 -1.17 -2.03; Ru 0.57 3.37 -2.07; Ru 3.20 -1.19 -2.07; Ru -3.37 1.09 -2.07; Ru -0.74 -3.46 -2.07"}, "other site 1": {"energy_over_the_lowest_site_eV": 0.112, "place": "an fcc hollow (above no atom of the second layer)", "nearest_neighbours_A": "3 Ru at 2.55", "height_over_the_clean_slab's_outermost_atom_A": 2.08, "most_displaced_atom_of_the_slab": "Ru, by 0.04 Å", "adatom's_Bader_charge_e": -0.36, "adatom's_Hirshfeld_moment_muB": 0.0, "change_in_the_work_function_eV": -0.33, "atoms_around_the_adatom_A": "Pt 0.00 0.00 0.00; Ru 0.00 -1.52 -2.05; Ru -1.32 0.76 -2.05; Ru 1.32 0.76 -2.05; Ru 2.62 -1.51 -2.08; Ru 0.00 3.03 -2.08; Ru -2.62 -1.51 -2.08"}}, "clean_surface": {"work_function_eV": {"r²SCAN+rVV10": 5.3, "PBEsol": 5.3, "RPBE": 4.97}, "top_layer's_d_band_centre_from_the_Fermi_level_eV": {"r²SCAN+rVV10": {"Ru": -1.7}}}, "free_atom": {"moment_muB": {"r²SCAN+rVV10": 2.0, "PBEsol": 2.0, "RPBE": 2.0}, "has_fractional_occupations_in": ["PBEsol"]}, "run_times": ["r²SCAN+rVV10 relaxation of a bulk metal in the DFT code (2 atoms): 12 s on 8 vCPUs (AMD EPYC).", "r²SCAN+rVV10 relaxation of a clean slab (64 atoms): 314 s on 16 vCPUs (AMD EPYC).", "search for sites and paths on the learned potential PET-MAD-S v1.6.0 (65 atoms): 124 s on 8 vCPUs (AMD EPYC).", "r²SCAN+rVV10 single points that steer the search in the DFT code, 3 runs (65 atoms): 13 to 22 s each on one H100.", "search for sites and paths on the learned potential PET-OMAD-S v1.0.0, corrected to the DFT points so far, 2 runs (65 atoms): 101 to 139 s each on 8 vCPUs (AMD EPYC, Intel Xeon).", "r²SCAN+rVV10 points that settle a minimum, and its search for lower states, in the DFT code, 2 runs (65 atoms): 44 to 47 s each on one H100.", "r²SCAN+rVV10 points that settle a saddle, and its search for lower states, in the DFT code (65 atoms): 49 s on one H100.", "r²SCAN+rVV10 single point of a clean slab, with the search for lower states, in the DFT code (64 atoms): 1,148 s on 16 vCPUs (Intel Xeon).", "r²SCAN+rVV10 states of a free atom in the DFT code (1 atoms): 323 s on 8 vCPUs (AMD EPYC).", "r²SCAN+rVV10 single points for the adatom's vibrations in the DFT code, 2 runs (65 atoms): 25 s each on one H100.", "PBEsol relaxation of a bulk metal in the DFT code (2 atoms): 8 s on 8 vCPUs (AMD EPYC).", "PBEsol relaxation of a clean slab, 2 runs (64 atoms): 22 to 298 s each on 16 vCPUs (AMD EPYC).", "PBEsol single point of a clean slab, with the search for lower states, in the DFT code (64 atoms): 291 s on 16 vCPUs (AMD EPYC).", "PBEsol states of a free atom in the DFT code (1 atoms): 16 s on 8 vCPUs (AMD EPYC).", "PBEsol points that settle a minimum, and its search for lower states, in the DFT code, 2 runs (65 atoms): 22 to 54 s each on one H100.", "PBEsol points that settle a saddle, and its search for lower states, in the DFT code (65 atoms): 27 s on one H100.", "RPBE relaxation of a bulk metal in the DFT code (2 atoms): 8 s on 8 vCPUs (AMD EPYC).", "RPBE relaxation of a clean slab, 2 runs (64 atoms): 23 to 290 s each on 16 vCPUs (AMD EPYC).", "RPBE single point of a clean slab, with the search for lower states, in the DFT code (64 atoms): 247 s on 16 vCPUs (AMD EPYC).", "RPBE states of a free atom in the DFT code (1 atoms): 24 s on 8 vCPUs (AMD EPYC).", "RPBE points that settle a minimum, and its search for lower states, in the DFT code, 2 runs (65 atoms): 24 to 42 s each on one H100.", "RPBE points that settle a saddle, and its search for lower states, in the DFT code (65 atoms): 25 s on one H100."]}